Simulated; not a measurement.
{"material": "amorphous SiO₂/largely crystalline HfO₂ with an oxide layer of 75% Sr and 25% Ga", "family": "dipole layers between amorphous silica and largely crystalline hafnia", "design": {"dopant": "Sr", "codopant": "Ga", "share": 25}, "added_cations_1e14_per_cm2": {"Ga": 1.81, "Sr": 5.44}, "method": "Learned potentials made this structure. NEP89 quenched the two films, and PET-MAD relaxed them, and then, with every mass set to 25 u, melted the middle of the stack at 5000 K, held it at 3200 K for 4.5 ps, cooled it to 1400 K in 9 ps and then to 100 K, and relaxed it. r²SCAN at 500 eV (PAW, Γ point, dipole correction) then relaxed it for up to 12 steps, towards 0.12 eV/Å. Atoms tagged 0 stayed where the potentials put them, and those tagged 2 moved as one body. The undoped stacks' and crystalline oxides' values were calculated beforehand in the DFT code, with the same PAW files. A threshold shift is the vacuum step of a blank, which is the same stack with a layer of HfO₂, less this stack's.", "check_against_measurements": "This method missed its check: for six elements, differences between mean shifts were 0.32 V off, where 0.25 was allowed and predicting no change gives 0.44. That supports a large change's direction, and not its size. The other quantities are unchecked. No measured shift was compared for Ga. Measured with Sr alone, in other stacks: the most negative of five caps of unknown dose (Kirsch et al., Applied Physics Letters, 2008), whose shifts were 0.25 to 0.6 V in size (Sivasubramani et al., VLSI Symposium 2007).", "limits": "There is no silicon channel, gate metal or fixed charge, and the layer was put at the interface by hand. The potentials have no explicit long-range electrostatics. PET-MAD's energies favour large dipoles more than r²SCAN's do, so it probably exaggerates differences between layers. The slab's free faces can set its gap. The melt's height is fixed by an assumed volume for each oxide, which the added thickness mostly repeats.", "note": "This is one small glass. Its step scatters from glass to glass by 0.6 to 1.2 V, depending on the layer, so only the mean of many is a prediction. A state's shares are as the DFT code divides it among the atoms, and another division would give other shares.", "zero_of_the_shifts": "The blank only adds HfO₂ to HfO₂, which should shift nothing, yet its vacuum step lies 0.26 ± 0.05 V from that of the stack with no layer, for an unknown cause. So the zero of these shifts is unsure by about that much, and those from the blank were mostly more negative than the measured ones.", "threshold_shift_of_all_cells_V": {"mean": -0.777, "standard_error": 0.074, "cells": 128, "mean_from_the_stack_with_no_layer": -0.512}, "r2SCAN": {"vacuum_step_hafnia_less_silica_eV": 0.051, "slab_gap_eV": 3.385, "highest_filled_state_shares": {"O": 0.95, "Si": 0.0, "Hf": 0.05, "Sr": 0.0, "Ga": 0.0}, "lowest_empty_state_shares": {"O": 0.56, "Si": 0.06, "Hf": 0.28, "Sr": 0.08, "Ga": 0.02}, "threshold_shift_V": -1.644, "largest_force_left_eV_per_angstrom": 0.104, "dopants": {"Ga": {"effective_coordination_number": 3.95, "oxygen_bond_angstrom": 1.855, "share_of_its_oxygens_on_Si": 0.5, "share_of_its_oxygens_on_Hf": 0.5}, "Sr": {"effective_coordination_number": 5.23, "oxygen_bond_angstrom": 2.55, "share_of_its_oxygens_on_Si": 0.21, "share_of_its_oxygens_on_Hf": 0.9}}, "Si_O_Si_bridges": 44, "oxygens_on_one_Si": 8, "O_O_bonds": 0}, "structure_from_the_learned_potentials": {"cell_angstrom": [10.5, 10.5, 29.0], "elements": "O O O Si O O Si O O Si Si Si O O Si Si O Si O Si O Si Si Si O O Si O Si O O O Si Si O O Si O O Si O O Si O O O O O O O O O O Si O Si Si O O Si O O O O O O O O Si O O O O O O O Hf Hf Hf Hf Hf Hf O Hf O Hf O O O O Hf O Hf O O O Hf O O Hf O O O O O O Hf Hf O O O O Hf Hf O O O O O O O O O O Hf O O O O O Hf Hf Hf Hf O Hf O Hf O O O O O Hf Sr O O O O O O O Sr Ga Sr Sr Ga Sr O Sr O", "tags": "10010000100000111011110111110010001010000100001011110011000110000111010121122221211111121222112222112211111121212121211121222121221122221212122111111111111111111", "positions_angstrom": [[9.478, 6.163, 14.401], [1.394, 6.51, 7.431], [8.62, 4.161, 5.173], [0.63, 6.502, 11.063], [8.257, 10.079, 8.713], [5.277, 7.773, 5.645], [3.845, 8.242, 6.213], [9.301, 0.424, 6.612], [6.668, 9.993, 10.867], [4.896, 7.31, 8.924], [1.675, 0.043, 8.799], [8.517, 4.153, 8.301], [9.757, 8.275, 7.345], [2.667, 0.768, 7.762], [8.197, 10.282, 10.344], [7.14, 2.462, 11.032], [5.804, 2.199, 11.999], [6.628, 7.547, 6.499], [4.342, 5.914, 9.577], [2.664, 0.107, 11.836], [3.132, 1.662, 12.283], [6.097, 6.633, 12.734], [4.367, 3.67, 6.216], [5.451, 9.13, 11.455], [8.268, 7.642, 15.921], [9.986, 5.378, 11.574], [8.404, 5.122, 11.222], [0.758, 7.604, 12.19], [2.022, 5.938, 6.048], [6.277, 7.185, 8.066], [9.398, 9.518, 11.045], [3.202, 4.806, 6.082], [3.911, 0.792, 6.751], [8.727, 9.536, 7.263], [4.126, 1.936, 9.924], [3.847, 7.892, 7.817], [9.586, 7.69, 14.933], [3.892, 2.138, 5.793], [4.679, 3.568, 7.805], [0.535, 7.675, 8.151], [0.061, 2.708, 6.342], [7.917, 3.67, 11.808], [7.195, 4.681, 5.844], [7.486, 8.92, 6.431], [1.434, 8.998, 8.395], [0.747, 5.16, 5.331], [5.265, 3.279, 15.111], [3.81, 9.864, 5.97], [0.161, 7.028, 9.606], [6.49, 2.759, 9.568], [6.041, 8.267, 12.702], [1.493, 10.249, 12.863], [7.202, 4.192, 7.382], [10.064, 4.243, 5.993], [7.317, 6.205, 11.72], [3.711, 5.551, 11.033], [5.148, 2.332, 8.734], [7.341, 6.294, 5.782], [0.371, 0.977, 8.598], [4.266, 2.468, 11.434], [2.154, 0.054, 10.327], [2.702, 7.331, 5.459], [9.688, 4.899, 7.444], [8.979, 2.593, 8.418], [5.714, 4.137, 5.366], [2.104, 5.77, 11.031], [3.894, 4.003, 11.444], [8.292, 4.989, 9.634], [9.943, 1.676, 7.466], [4.956, 8.287, 10.181], [5.21, 1.019, 7.747], [4.109, 9.87, 12.007], [9.926, 0.858, 23.827], [8.302, 3.68, 15.175], [5.338, 1.464, 18.673], [1.176, 3.252, 21.811], [2.929, 4.669, 22.292], [1.176, 2.006, 23.398], [8.182, 7.251, 23.402], [9.17, 2.964, 17.16], [6.428, 4.67, 22.291], [7.963, 4.937, 19.388], [2.86, 9.756, 20.163], [8.357, 8.539, 19.574], [3.555, 6.738, 15.918], [3.6, 0.256, 18.495], [2.368, 7.086, 18.992], [8.188, 8.5, 21.819], [7.759, 2.995, 18.786], [1.178, 5.779, 22.011], [9.929, 9.915, 22.305], [1.18, 8.501, 21.818], [1.06, 5.38, 19.126], [10.015, 9.806, 20.174], [9.932, 8.547, 23.781], [2.928, 8.549, 23.775], [8.178, 2.004, 23.397], [2.926, 3.302, 23.767], [6.354, 6.084, 14.199], [7.741, 5.631, 15.729], [9.927, 3.3, 23.772], [4.677, 0.531, 22.008], [8.732, 4.99, 17.462], [6.073, 5.619, 16.781], [4.538, 9.165, 17.759], [1.105, 5.787, 17.17], [4.325, 4.872, 16.092], [2.022, 7.477, 16.907], [4.679, 5.783, 22.004], [1.523, 9.352, 17.846], [6.425, 3.3, 23.762], [2.82, 4.653, 20.151], [2.926, 9.917, 22.301], [7.349, 0.91, 18.64], [2.932, 6.106, 23.82], [6.101, 4.585, 20.143], [8.18, 0.527, 22.012], [9.869, 4.683, 20.146], [0.154, 2.334, 15.859], [0.699, 3.493, 18.182], [2.927, 0.861, 23.823], [9.446, 1.284, 18.281], [1.175, 0.529, 22.014], [4.675, 3.257, 21.808], [6.427, 9.918, 22.3], [7.584, 1.544, 16.572], [6.429, 6.107, 23.819], [5.794, 0.498, 14.705], [8.183, 3.252, 21.81], [8.18, 5.78, 22.008], [6.789, 2.144, 14.898], [4.354, 3.281, 19.589], [4.676, 2.007, 23.392], [4.681, 7.253, 23.398], [9.928, 6.105, 23.824], [9.929, 4.667, 22.296], [8.019, 9.583, 17.876], [1.179, 7.252, 23.403], [3.898, 4.078, 17.802], [6.43, 8.549, 23.772], [2.653, 1.223, 16.959], [4.679, 8.505, 21.816], [6.425, 0.86, 23.821], [1.162, 8.644, 19.702], [0.563, 1.834, 19.955], [8.265, 1.34, 10.871], [10.213, 7.251, 19.36], [6.885, 9.962, 20.108], [9.406, 9.012, 13.978], [0.498, 8.028, 15.681], [4.597, 6.257, 12.188], [7.31, 6.894, 19.308], [3.565, 1.437, 14.773], [10.461, 9.202, 12.488], [10.174, 10.315, 16.515], [6.1, 8.828, 15.974], [1.778, 2.861, 16.818], [0.361, 4.292, 14.291], [2.562, 3.758, 15.383], [4.824, 7.256, 19.602], [2.969, 1.904, 19.642]]}, "structure_after_r2SCAN": {"cell_angstrom": [10.5, 10.5, 29.0], "elements": "O O O Si O O Si O O Si Si Si O O Si Si O Si O Si O Si Si Si O O Si O Si O O O Si Si O O Si O O Si O O Si O O O O O O O O O O Si O Si Si O O Si O O O O O O O O Si O O O O O O O Hf Hf Hf Hf Hf Hf O Hf O Hf O O O O Hf O Hf O O O Hf O O Hf O O O O O O Hf Hf O O O O Hf Hf O O O O O O O O O O Hf O O O O O Hf Hf Hf Hf O Hf O Hf O O O O O Hf Sr O O O O O O O Sr Ga Sr Sr Ga Sr O Sr O", "tags": "10010000100000111011110111110010001010000100001011110011000110000111010121122221211111121222112222112211111121212121211121222121221122221212122111111111111111111", "positions_angstrom": [[9.19, 6.233, 14.595], [1.394, 6.51, 7.431], [8.62, 4.161, 5.173], [0.598, 6.534, 11.051], [8.257, 10.079, 8.713], [5.277, 7.773, 5.645], [3.845, 8.242, 6.213], [9.301, 0.424, 6.612], [6.674, 10.057, 10.853], [4.896, 7.31, 8.924], [1.675, 0.043, 8.799], [8.517, 4.153, 8.301], [9.757, 8.275, 7.345], [2.667, 0.768, 7.762], [8.21, 10.328, 10.344], [7.129, 2.499, 11.059], [5.793, 2.246, 12.04], [6.628, 7.547, 6.499], [4.295, 5.928, 9.541], [2.648, 0.157, 11.834], [3.097, 1.714, 12.272], [5.982, 6.693, 12.619], [4.367, 3.67, 6.216], [5.442, 9.192, 11.411], [7.842, 7.895, 15.829], [9.873, 5.524, 11.62], [8.32, 5.21, 11.188], [0.836, 7.688, 12.102], [2.022, 5.938, 6.048], [6.277, 7.185, 8.066], [9.445, 9.584, 11.002], [3.202, 4.806, 6.082], [3.911, 0.792, 6.751], [8.727, 9.536, 7.263], [4.136, 1.949, 9.934], [3.847, 7.892, 7.817], [9.255, 7.813, 14.961], [3.892, 2.138, 5.793], [4.679, 3.568, 7.805], [0.535, 7.675, 8.151], [0.061, 2.708, 6.342], [7.896, 3.745, 11.795], [7.195, 4.681, 5.844], [7.486, 8.92, 6.431], [1.434, 8.998, 8.395], [0.747, 5.16, 5.331], [4.567, 3.435, 15.15], [3.81, 9.864, 5.97], [0.123, 7.023, 9.581], [6.486, 2.767, 9.58], [5.989, 8.32, 12.656], [1.471, 10.31, 12.873], [7.202, 4.192, 7.382], [10.064, 4.243, 5.993], [7.168, 6.271, 11.547], [3.634, 5.569, 10.991], [5.148, 2.332, 8.734], [7.341, 6.294, 5.782], [0.371, 0.977, 8.598], [4.255, 2.498, 11.445], [2.112, 0.089, 10.331], [2.702, 7.331, 5.459], [9.688, 4.899, 7.444], [8.979, 2.593, 8.418], [5.714, 4.137, 5.366], [2.02, 5.717, 10.965], [3.925, 4.044, 11.423], [8.3, 5.012, 9.606], [9.943, 1.676, 7.466], [4.991, 8.33, 10.131], [5.21, 1.019, 7.747], [4.096, 9.936, 11.915], [9.069, 1.048, 23.945], [7.663, 3.821, 15.289], [4.506, 1.544, 18.759], [0.32, 3.441, 21.929], [2.073, 4.859, 22.41], [0.32, 2.196, 23.517], [7.326, 7.441, 23.52], [8.404, 3.121, 17.264], [5.572, 4.86, 22.41], [7.176, 5.09, 19.512], [2.007, 9.998, 20.304], [7.506, 8.708, 19.712], [2.942, 6.902, 15.995], [2.716, 0.393, 18.589], [1.576, 7.338, 19.24], [7.331, 8.69, 21.938], [6.94, 3.175, 18.869], [0.322, 5.969, 22.13], [9.073, 10.105, 22.423], [0.324, 8.69, 21.937], [0.265, 5.635, 19.197], [9.135, 9.987, 20.298], [9.076, 8.737, 23.9], [2.071, 8.739, 23.893], [7.321, 2.194, 23.515], [2.07, 3.491, 23.885], [6.249, 6.014, 13.999], [7.278, 5.837, 15.764], [9.07, 3.49, 23.89], [3.821, 0.72, 22.126], [8.002, 5.157, 17.599], [5.462, 5.998, 16.534], [3.387, 9.142, 17.711], [0.586, 6.078, 17.326], [3.66, 5.042, 16.178], [1.554, 7.807, 17.112], [3.823, 5.973, 22.122], [0.714, 9.656, 18.04], [5.569, 3.49, 23.881], [2.034, 4.842, 20.23], [2.07, 10.107, 22.419], [6.525, 1.083, 18.741], [2.076, 6.296, 23.938], [5.289, 4.782, 20.276], [7.324, 0.717, 22.131], [9.064, 4.856, 20.252], [-0.604, 2.385, 15.955], [-0.086, 3.703, 18.216], [2.071, 1.05, 23.941], [8.633, 1.444, 18.402], [0.319, 0.718, 22.132], [3.819, 3.447, 21.927], [5.571, 10.108, 22.419], [6.821, 1.725, 16.671], [5.573, 6.297, 23.938], [5.114, 0.644, 14.805], [7.327, 3.441, 21.929], [7.324, 5.97, 22.126], [6.092, 2.296, 14.961], [3.544, 3.446, 19.724], [3.82, 2.196, 23.511], [3.824, 7.443, 23.517], [9.072, 6.295, 23.943], [9.073, 4.856, 22.415], [7.124, 9.715, 17.97], [0.323, 7.442, 23.521], [3.456, 4.406, 17.972], [5.574, 8.739, 23.89], [1.944, 1.405, 17.004], [3.822, 8.695, 21.934], [5.569, 1.05, 23.939], [0.316, 8.86, 19.842], [-0.259, 2.054, 20.061], [8.269, 1.39, 10.89], [9.384, 7.45, 19.445], [6.048, 10.147, 20.214], [9.201, 8.959, 13.796], [0.06, 8.297, 15.812], [4.452, 6.392, 12.104], [6.488, 7.05, 19.379], [2.874, 1.556, 14.844], [10.443, 9.215, 12.493], [9.281, 10.37, 16.698], [5.339, 8.751, 16.229], [0.974, 2.972, 16.883], [-0.312, 4.187, 14.252], [1.86, 3.896, 15.518], [3.984, 7.163, 19.858], [2.115, 2.109, 19.626]]}, "run_times": ["melt and quench of 2 cells with the learned potential PET-MAD, 64 runs (161 atoms): 2,079 to 7,228 s each on 4 vCPUs (AMD EPYC, Intel Xeon).", "r²SCAN relaxation, 128 runs (161 atoms): 100 to 903 s each on 16 vCPUs (AMD EPYC, Intel Xeon).", "HSE06 single point, 4 runs (161 atoms): 386 to 603 s each on 16 vCPUs (AMD EPYC)."]}